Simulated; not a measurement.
{"fragment": "cyclo[C(CHCH)CHCHCHCHCH]", "formula": "C8H7", "face": "Mo(111)", "about": "Part of a network of reactions for the thermal atomic layer deposition of Mo on itself. The slab was cut from the crystal at rev-vdW-DF2's lattice (a = 3.149 Å), and is 9.7 Å thick, with its lowest 50% of atoms held. In rev-vdW-DF2 its surface energy is 8% above that of the lowest face that was tried, (110). In rev-vdW-DF2's tests of this slab with Cl, CO and an adatom, a finer k-mesh than the energies' moved an energy of adsorption by up to 0.03 eV (1.5%), a wider cell (where the site was the same) by 0.010 eV (0.6%), and more held layers by 0.06 eV (3.7%), where the percentages are of those energies' mean size.", "method": "Plane-wave PAW DFT. rev-vdW-DF2 made the structures and vibrations, from starts that learned potentials proposed, and r²SCAN+rVV10, optB88-vdW and RPBE are single points on those structures. optB88-vdW is close kin to rev-vdW-DF2, so their agreement shows little, and RPBE has no dispersion, so it binds large fragments too weakly. A star marks what is adsorbed. Each fragment is alone in its cell on a clean face, where a film that grows is crowded and rough. Energies are electronic, with no zero-point energy unless they say so. The slab is Mo84, with its lowest 42 atoms held, in a cell of 1.20 nm² by 25 Å, with a dipole correction. Its k-mesh is 2×2 shifted for structures and 3×3 shifted for energies, which are extrapolated from a Gaussian smearing of 0.2 eV. Each energy had a search for lower electronic states. rev-vdW-DF2's also tested for a magnet, and the other methods have spin only where it found one. Free molecules and solids were relaxed in rev-vdW-DF2 too, in cells and meshes of their own, and each method has one cutoff for them and the slab. Atoms count as bonded within 1.22 times the sum of their covalent radii plus 0.1 Å, and hollows of different stacking aren't told apart. Wavenumbers are with the slab held still, so by the reduced mass the stretch of a bond to one of its atoms is too low, by up to about half where that atom is much the lighter.", "search": "The learned potential PET-MAD relaxed 112 starts, which were made by docking it at random sites. It then tried 96 changes to the lowest. Another learned potential relaxed 144 more starts. DFT relaxed 5 of the proposed structures.", "known_errors": ["Against 9 binding energies of H, O and small molecules on Ru, Rh and Ir, derived from measurements, the mean absolute error was 0.33 eV (29% of the mean size) in rev-vdW-DF2, 0.49 (43%) in r²SCAN+rVV10, 0.33 (29%) in optB88-vdW and 0.29 (25%) in RPBE. In rev-vdW-DF2, all of them were too strong. RPBE's error is mostly that of NH₃ and two alkanes, which it binds too weakly or not at all. In rev-vdW-DF2, 7 differences between them of over 0.2 eV (0.61 on average) were 25% off, and 100% had the right sign. So rev-vdW-DF2 missed our pass mark (0.2 eV and 25%, with differences under 50% off and 85% right in sign). Trends between faces are barely tested. No measured case had a halogen, a precursor or a large ligand, or was on Mo or a compound.", "A random 75 early fragments were searched again, about three times as hard and from another seed. In rev-vdW-DF2 that found a state over 0.1 eV lower (3% of a mean formation energy) in 6 of them, by at most 0.8 eV. The larger ones among them had had about 50 to 65 starts on PET-MAD, where later ones have 112."], "first_starts_that_became_something_else_on_PET-MAD": {"cyclo[C(CHCH)CCHCHCHCH]* + H*": 4, "cyclo[C(CHCH)CHCHCCHCH]* + H*": 4, "cyclo[C(CCH)CHCHCHCHCH]* + H*": 3, "CHCHCHCHCHCCHC* + H*": 1, "others": 1}, "formation_energy_eV": {"reaction": "8 CH4(g) → cyclo[C(CHCH)CHCHCHCHCH]* + 12.5 H2(g)", "rev-vdW-DF2": 6.28, "r²SCAN+rVV10": 7.1, "optB88-vdW": 6.43, "RPBE": 9.24, "range": "2.96 eV, 41% of their mean size (0.82 eV without RPBE)", "signs": "agree"}, "in_rev-vdW-DF2": {"bonded": "C to 2 Mo (×5); C to 1 Mo (×3); H to 1 Mo", "bonds_to_the_slab_Å": {"C1–Mo(s)": [2.15, 2.23], "C3–Mo(s)": [2.46, 2.51], "C5–Mo(s)": [2.51], "C6–Mo(s)": [2.33], "C8–Mo(s)": [2.42, 2.64], "C10–Mo(s)": [2.16], "C12–Mo(s)": [2.42, 2.56], "C14–Mo(s)": [2.33, 2.59], "H15–Mo(s)": [2.14]}, "own_bonds_Å": {"C1–C3": 1.47, "C3–C5": 1.44, "C5–C6": 1.44, "C6–C8": 1.48, "C8–C10": 1.45, "C10–C12": 1.44, "C5–C14": 1.49, "C12–C14": 1.48}, "bader_charge_e": -1.84, "bader_charges_e": {"C1": -0.58, "C3": -0.22, "C5": -0.07, "C6": -0.23, "C8": -0.2, "C10": -0.19, "C12": -0.21, "C14": -0.27}, "work_function_eV": {"clean": 4.27, "with_it": 3.81}, "d_band_centre_of_the_bonded_atoms_when_clean_eV": -0.15, "largest_move_of_a_slab_atom_Å": 0.25, "wavenumbers_cm-1": "143 154 201 218 257 295 312 344 361 449 508 535 547 574 589 616 664 701 712 758 773 815 873 905 942 957 999 1053 1071 1101 1137 1165 1255 1286 1307 1338 1350 1389 2617 2837 2907 2948 3028 3048 3063", "poses_and_their_eV_above_it_on_the_structures_mesh": [["C to 2 Mo (×5); C to 1 Mo (×3); H to 1 Mo", 0.0], ["C to 3 Mo; C to 1 Mo (×7)", 0.01], ["C to 3 Mo; C to 1 Mo (×7)", 0.07], ["C to 3 Mo; C to 1 Mo (×5); C to 2 Mo (×2); H to 1 Mo", 0.13], ["C to 2 Mo (×4); C to 1 Mo (×4)", 0.14]], "structure_Å": "C1 0.00 0.00 1.26; H2 0.56 -0.77 1.84; C3 -1.37 0.33 1.67; H4 -1.98 -0.38 2.25; C5 -1.78 1.71 1.65; C6 -3.15 2.10 1.76; H7 -3.83 1.41 2.31; C8 -3.49 3.53 1.87; H9 -4.47 3.77 2.29; C10 -2.42 4.45 2.19; H11 -2.62 5.35 2.78; C12 -1.08 4.13 1.78; H13 -0.28 4.76 2.19; C14 -0.72 2.74 1.45; H15 0.20 2.42 2.03; Mo(s) -0.86 -0.07 -0.70; Mo(s) 0.90 1.70 0.14; Mo(s) -3.30 0.50 0.07; Mo(s) -4.18 2.91 -0.61; Mo(s) -2.61 4.92 0.09; Mo(s) -0.04 4.23 -0.56"}, "run_times": ["a search for a fragment's poses with the learned potential PET-MAD (99 atoms): 539 s on 16 vCPUs (AMD EPYC).", "relaxations with a learned potential, and not DFT (99 atoms): 12 s on one shared H100.", "rev-vdW-DF2 relaxation of a slab, 6 runs (84 to 99 atoms): 71 to 214 s each on 16 vCPUs (AMD EPYC, Intel Xeon).", "rev-vdW-DF2 single point on a slab, with a search for lower electronic states, 4 runs (84 to 99 atoms): 55 to 929 s each on 16 vCPUs (AMD EPYC, Intel Xeon).", "r²SCAN+rVV10 single point on a slab, with a search for lower electronic states, 2 runs (84 to 99 atoms): 183 to 269 s each on 16 vCPUs (AMD EPYC).", "optB88-vdW single point on a slab, with a search for lower electronic states, 2 runs (84 to 99 atoms): 78 to 81 s each on 16 vCPUs (AMD EPYC, Intel Xeon).", "RPBE single point on a slab, with a search for lower electronic states, 2 runs (84 to 99 atoms): 77 to 168 s each on 16 vCPUs (AMD EPYC, Intel Xeon).", "rev-vdW-DF2 force constants of an adsorbate by finite differences in the DFT code, 3 runs (99 atoms): 654 to 1,721 s each on 16 vCPUs (AMD EPYC, Intel Xeon)."]}